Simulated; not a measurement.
{"formula": "NaLiCdTe2", "space_group": "P3m1", "property": "band gap", "method": {"name": "HSE06, without phonons or spin–orbit coupling, but for the values that name the coupling", "program": "dft", "known_error": "In our tests on 150 semiconductors to which it gave 1 to 4 eV, HSE06 missed the measured gap by 0.3 eV on average, and was up to about 1 eV too narrow in ionic ones."}, "notes": ["The change that spin–orbit coupling makes to the gap is from HSE06 made self-consistent with it.", "In our tests on 16 gaps under 4 eV, HSE06 with the coupling was 0.2 eV narrower than measured on average, and it can be 1 eV narrower in an ionic crystal."], "structure": {"cell": {"a": 4.604, "c": 7.642}, "sites": [["Na", "1a", 0, 0, 0], ["Li", "1b", "1/3", "2/3", 0.3257], ["Cd", "1c", "2/3", "1/3", 0.586], ["Te", "1b", "1/3", "2/3", 0.7292], ["Te", "1c", "2/3", "1/3", 0.2213]], "relaxed_in": "r²SCAN+rVV10", "starting_structure": "a calculated one, made by putting other elements into a structure from the Materials Project or the Crystallography Open Database and relaxing it with the learned potential PET-OMat"}, "values": {"band_gap_eV": 1.86, "gap_type": "direct", "valence_top_at": "Γ", "conduction_bottom_at": "Γ", "least_direct_gap_eV": 1.86, "band_gap_with_spin_orbit_eV": 1.57, "least_direct_gap_with_spin_orbit_eV": 1.57}, "ground_state": {"method": "r²SCAN+rVV10", "program": "dft", "energy_above_hull_meV_per_atom": 0, "band_gap_eV": 1.52, "band_gap_with_spin_orbit_eV": 1.26, "magnetic_order": "none"}, "run_times": {"this_property": ["HSE06 single point with band energies (5 atoms, 75 k-points, bands at 1 k-point): 11 s on 16 vCPUs (AMD EPYC).", "HSE06 single point (5 atoms, 36 k-points): 6 s on 16 vCPUs (AMD EPYC).", "HSE06+SOC single point (5 atoms, 36 k-points): 29 s on 16 vCPUs (AMD EPYC).", "Together these used 12 vCPU-minutes."]}}